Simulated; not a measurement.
{"formula": "SrInF5", "space_group": "C2/c", "property": "surface energy and band edges", "of": {"face": "(0 0 1)", "termination": "half a plane of SrF, with F at 0.98 Å beneath it as cut"}, "method": {"name": "r²SCAN on a slab", "program": "dft"}, "notes": ["The cut leaves half of one plane on each side, and a face that ends in a whole plane can have very different values.", "The cut breaks 8.9 Sr–F (2.37 to 2.57 Å) and 3.0 In–F (2.13 Å) bonds per nm², for the two new faces together.", "The slab is bare and stoichiometric. A learned potential (PET-OMat) chose its cut and starting positions, from which r²SCAN relaxed it, with its middle held.", "The remaining notes are on the crystal's structure and ground state.", "The gap of a halide in r²SCAN is typically 25 to 35% too narrow, by our tests."], "caution": "Some of these results are doubtful; see the notes after them.", "values": {"surface_energy_J_per_m2": null, "ionisation_energy_eV": null, "electron_affinity_eV": null}, "structure": {"cell": {"a": 9.679, "b": 6.948, "c": 8.185, "beta": 115.09}, "sites": [["Sr", "4e", 0, 0.4575, 0.25], ["In", "4a", 0, 0, 0], ["F", "4e", 0, 0.0839, 0.25], ["F", "8f", 0.0089, 0.2977, 0.9716], ["F", "8f", 0.2307, 0.0175, 0.6183]], "relaxed_in": "r²SCAN", "starting_structure": "a calculated one from the Alexandria database", "slab": {"atoms": 84, "thickness_A": 22.2, "surface_cell": {"a": 6.95, "b": 9.68, "gamma": 90.0}}}, "ground_state": {"method": "r²SCAN", "program": "dft", "energy_above_hull_meV_per_atom": 47, "magnetic_order": "none"}, "notes_on_the_results": {"notes": ["More than 3.5 Å below the face, neighbouring atoms move 0.5 Å against each other as the slab relaxes, so it may no longer be a piece of this crystal. So its figures are unreliable, and none is given as a value."], "on_the_method": {"known_error": "None applies, since it gives no value."}}, "run_times": {"this_property": ["The learned potential PET-OMat, first guess at the structure, which DFT may not use (14 atoms): 10 s on 4 vCPUs (Intel Xeon).", "The learned potential PET-OMat, screening and relaxations of candidate slabs, 3 runs (at most 128 atoms): from 1.9 min (1 face) to 12 min (17 faces) on 16 vCPUs, summing to 15 min.", "r²SCAN relaxation in a fixed cell, 6 runs (6 k-points, cell with vacuum): from 31 s (28 atoms, 7 steps) to 97 s (84 atoms, 7 steps) on 16 vCPUs (Intel Xeon), summing to 5.8 min.", "r²SCAN single point, 8 runs (cell with vacuum): from 21 s (28 atoms, 12 k-points) to 53 s (70 atoms, 8 k-points) on 16 vCPUs (Intel Xeon), summing to 4.9 min.", "r²SCAN single point, 4 runs: from 19 s (14 atoms, 56 k-points) to 34 s (28 atoms, 6 k-points, cell with vacuum) on 4 vCPUs (Intel Xeon), summing to 98 s.", "r²SCAN single point with band energies, 3 runs (cell with vacuum): from 2.1 min (70 atoms, 8 k-points, bands at 22 k-points) to 2.2 min (42 atoms, 12 k-points, bands at 29 k-points) on 16 vCPUs (Intel Xeon), summing to 6.6 min.", "r²SCAN single point with band energies, 2 runs (14 atoms, bands at 1 k-point): 11 s (30 k-points) and 12 s (32 k-points) on 4 vCPUs (Intel Xeon).", "HSE06 single point with band energies (14 atoms, 30 k-points, bands at 2 k-points): 20 s on 16 vCPUs (Intel Xeon).", "HSE06 single point, 2 runs (6 k-points, cell with vacuum): 52 s (28 atoms) and 3.2 min (42 atoms) on 16 vCPUs (Intel Xeon).", "Together these used 10 vCPU-hours.", "These runs were for 3 cuts of its faces together."]}}